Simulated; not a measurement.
{"formula": "InNb2F11", "space_group": "Ibam", "property": "phonon spectrum", "method": {"name": "harmonic phonons by finite displacements in r²SCAN", "program": "Our DFT code for the forces and phonopy 4.13 for the interpolation, with our own scripts for the force constants and sums", "known_error": "In our tests of r²SCAN, 11 of 136 crystals with a measured structure had an imaginary mode, and in 7 crystals whose lowest mode was at 20i to 73i cm⁻¹, VASP's lay within 9 cm⁻¹ of it."}, "notes": ["The force constants are from frozen waves at 5 distinct wavevectors, on a superlattice that is at least 15 Å across.", "The LO–TO splitting is from Born charges and ε∞ found by perturbation theory in our DFT code with r²SCAN.", "The optical frequencies at Γ are without the shift of the longitudinal modes.", "The zone's boundary is listed only where a wave doubles the cell.", "The dispersion's lines are in the reciprocal axes of the conventional cell, and run from Γ up to the wave that doubles the primitive cell. A point with * is interpolated, which is least sure for the lowest branches, and can make a real mode imaginary. At ζ = 0 the longitudinal modes have their shift for that direction.", "A negative frequency is an imaginary one.", "Wavevectors q are in the reciprocal axes of the conventional cell.", "The remaining notes are on the crystal's structure and ground state.", "The gap of a halide in r²SCAN is typically 25 to 35% too narrow, by our tests."], "caution": "Some of these results are doubtful; see the notes after them.", "values": {"has_imaginary_modes": true, "most_imaginary_frequency_cm-1": -30, "most_imaginary_at": "Γ", "highest_frequency_cm-1": 709, "optical_frequencies_at_gamma_cm-1": [-30, -18, 22, 33, 34, 36, 39, 40, 42, 45, 46, 46, 48, 50, 56, 56, 59, 70, 75, 92, 102, 115, 115, 119, 149, 155, 174, 186, 192, 193, 198, 208, 208, 223, 224, 225, 226, 239, 247, 249, 251, 259, 263, 267, 270, 282, 287, 292, 293, 300, 305, 308, 314, 324, 331, 335, 341, 382, 392, 429, 447, 492, 511, 532, 537, 539, 555, 560, 574, 594, 598, 615, 616, 622, 623, 624, 625, 661, 665, 673, 677], "highest_longitudinal_frequency_at_gamma_cm-1": 709, "frequencies_at_zone_boundary_cm-1": {"q = (0, 0, 1)": [-29, 18, 22, 25, 27, 30, 32, 34, 38, 38, 38, 42, 45, 46, 48, 52, 54, 58, 65, 69, 83, 86, 106, 106, 115, 115, 117, 149, 155, 172, 188, 189, 195, 197, 208, 208, 224, 226, 226, 229, 242, 248, 248, 259, 260, 263, 266, 266, 284, 290, 293, 296, 300, 307, 310, 313, 323, 330, 334, 341, 382, 392, 428, 449, 492, 510, 529, 534, 535, 536, 564, 567, 593, 600, 613, 618, 621, 626, 660, 663, 665, 677, 688, 709], "q = (1/2, 0, 1/2)": [-22, -22, 23, 23, 27, 27, 38, 38, 40, 40, 47, 47, 51, 51, 54, 54, 59, 59, 75, 75, 87, 87, 88, 88, 124, 124, 148, 148, 152, 152, 154, 154, 200, 200, 202, 202, 214, 214, 226, 226, 246, 246, 258, 258, 262, 262, 274, 274, 280, 280, 302, 302, 312, 312, 315, 315, 321, 321, 342, 342, 389, 389, 436, 436, 531, 531, 534, 534, 543, 543, 551, 551, 606, 606, 618, 618, 620, 620, 661, 661, 673, 673, 677, 677], "q = (1/2, 1/2, 0)": [-17, -6, 8, 17, 27, 28, 31, 35, 37, 43, 43, 47, 49, 50, 51, 52, 60, 60, 62, 64, 81, 86, 89, 92, 129, 131, 147, 150, 151, 152, 168, 168, 182, 184, 200, 202, 219, 220, 223, 223, 246, 247, 256, 258, 266, 270, 273, 273, 278, 280, 309, 309, 310, 310, 310, 313, 319, 321, 341, 342, 388, 389, 435, 437, 531, 533, 535, 538, 540, 544, 548, 549, 606, 612, 614, 616, 622, 626, 657, 660, 668, 671, 674, 690], "q = (0, 1/2, 1/2)": [-14, -14, 22, 22, 28, 28, 32, 32, 38, 38, 43, 43, 48, 48, 52, 52, 58, 58, 63, 63, 79, 79, 104, 104, 110, 110, 133, 133, 183, 183, 190, 190, 196, 196, 203, 203, 221, 221, 236, 236, 242, 242, 245, 245, 257, 257, 278, 278, 280, 280, 296, 296, 300, 300, 316, 316, 330, 330, 333, 333, 388, 388, 441, 441, 499, 499, 535, 535, 541, 541, 571, 571, 598, 598, 615, 615, 624, 624, 660, 660, 673, 673, 682, 682]}, "dispersion_cm-1": {"(ζ, 0, 0)": {"ζ = 0": [-30, -18, 0, 0, 0, 22, 33, 35, 39, 39, 40, 42, 45, 46, 47, 50, 56, 56, 56, 59, 70, 88, 92, 102, 115, 115, 119, 149, 155, 174, 186, 193, 198, 198, 208, 208, 223, 224, 226, 238, 239, 247, 249, 251, 259, 263, 267, 270, 286, 287, 293, 300, 305, 308, 314, 320, 324, 331, 335, 341, 382, 392, 429, 447, 492, 532, 537, 539, 545, 555, 560, 574, 594, 615, 616, 622, 623, 624, 625, 644, 661, 673, 677, 693], "ζ = 1/2*": [-26, -20, 16, 19, 27, 35, 35, 36, 41, 41, 48, 48, 50, 54, 54, 57, 57, 59, 71, 77, 84, 87, 88, 91, 122, 127, 146, 150, 151, 152, 154, 155, 199, 201, 202, 203, 214, 215, 224, 228, 245, 247, 257, 258, 260, 264, 275, 276, 277, 285, 301, 306, 309, 313, 314, 316, 320, 321, 341, 343, 388, 389, 435, 436, 531, 531, 533, 536, 537, 548, 550, 553, 604, 608, 617, 618, 618, 622, 662, 662, 670, 672, 675, 683], "ζ = 1": [-29, 18, 22, 25, 27, 30, 32, 34, 38, 38, 38, 42, 45, 46, 48, 52, 54, 58, 65, 69, 83, 86, 106, 106, 115, 115, 117, 149, 155, 172, 188, 189, 195, 197, 208, 208, 224, 226, 226, 229, 242, 248, 248, 259, 260, 263, 266, 266, 284, 290, 293, 296, 300, 307, 310, 313, 323, 330, 334, 341, 382, 392, 428, 449, 492, 510, 529, 534, 535, 536, 564, 567, 593, 600, 613, 618, 621, 626, 660, 663, 665, 677, 688, 709]}, "(0, ζ, 0)": {"ζ = 0": [-30, -18, 0, 0, 0, 22, 33, 35, 36, 39, 40, 42, 45, 46, 47, 47, 50, 56, 56, 59, 75, 92, 100, 102, 115, 115, 126, 155, 174, 183, 186, 192, 193, 198, 208, 208, 224, 225, 226, 229, 239, 247, 249, 251, 259, 263, 270, 277, 282, 287, 292, 293, 300, 305, 308, 314, 324, 331, 335, 341, 382, 393, 436, 447, 492, 511, 532, 537, 539, 560, 574, 593, 594, 598, 615, 616, 622, 624, 625, 661, 665, 673, 677, 695], "ζ = 1/2*": [-16, -13, 22, 22, 27, 29, 30, 32, 36, 41, 41, 45, 46, 48, 50, 58, 59, 59, 62, 64, 75, 83, 103, 105, 108, 111, 131, 135, 179, 189, 190, 191, 195, 199, 202, 205, 221, 221, 236, 238, 241, 242, 243, 246, 256, 258, 277, 278, 279, 283, 293, 298, 299, 299, 315, 316, 330, 330, 333, 333, 388, 388, 440, 443, 499, 500, 531, 533, 538, 548, 562, 580, 598, 599, 614, 616, 624, 625, 661, 663, 670, 672, 675, 690], "ζ = 1": [-29, 18, 22, 25, 27, 30, 32, 34, 38, 38, 38, 42, 45, 46, 48, 52, 54, 58, 65, 69, 83, 86, 106, 106, 115, 115, 117, 149, 155, 172, 188, 189, 195, 197, 208, 208, 224, 226, 226, 229, 242, 248, 248, 259, 260, 263, 266, 266, 284, 290, 293, 296, 300, 307, 310, 313, 323, 330, 334, 341, 382, 392, 428, 449, 492, 510, 529, 534, 535, 536, 564, 567, 593, 600, 613, 618, 621, 626, 660, 663, 665, 677, 688, 709]}, "(0, 0, ζ)": {"ζ = 0": [-30, -18, 0, 0, 0, 22, 33, 35, 36, 39, 41, 42, 45, 46, 47, 47, 56, 56, 59, 70, 75, 92, 93, 102, 115, 115, 119, 149, 155, 174, 186, 192, 195, 198, 208, 208, 223, 224, 225, 226, 239, 247, 249, 251, 259, 263, 267, 270, 282, 287, 292, 295, 300, 305, 308, 314, 324, 331, 335, 341, 382, 392, 429, 447, 492, 511, 535, 537, 539, 555, 560, 574, 594, 598, 615, 616, 622, 623, 625, 661, 665, 673, 677, 709], "ζ = 1/2*": [-29, 4, 14, 15, 23, 29, 31, 34, 34, 36, 41, 42, 42, 45, 47, 48, 57, 58, 61, 71, 82, 88, 100, 104, 115, 115, 118, 149, 155, 173, 186, 191, 195, 197, 208, 208, 224, 225, 226, 227, 241, 247, 249, 255, 259, 263, 267, 268, 283, 289, 292, 297, 298, 306, 309, 314, 323, 331, 334, 341, 382, 392, 429, 448, 492, 511, 533, 535, 536, 545, 561, 569, 593, 599, 614, 617, 621, 625, 652, 660, 665, 676, 677, 709], "ζ = 1": [-29, 18, 22, 25, 27, 30, 32, 34, 38, 38, 38, 42, 45, 46, 48, 52, 54, 58, 65, 69, 83, 86, 106, 106, 115, 115, 117, 149, 155, 172, 188, 189, 195, 197, 208, 208, 224, 226, 226, 229, 242, 248, 248, 259, 260, 263, 266, 266, 284, 290, 293, 296, 300, 307, 310, 313, 323, 330, 334, 341, 382, 392, 428, 449, 492, 510, 529, 534, 535, 536, 564, 567, 593, 600, 613, 618, 621, 626, 660, 663, 665, 677, 688, 709]}}, "density_of_states": {"bin_width_cm-1": 40, "percent_of_modes": [9, 14, 5, 4, 6, 7, 10, 9, 4, 2, 2, 1, 1, 7, 2, 6, 6, 1], "percent_imaginary": 2.2}, "mean_frequency_cm-1": null, "zero_point_energy_meV_per_atom": null, "vibrational_entropy_J_per_K_mol_atoms": null, "isochoric_heat_capacity_J_per_K_mol_atoms": null}, "structure": {"cell": {"a": 7.96, "b": 10.23, "c": 12.446}, "sites": [["In", "4a", 0, 0, 0.25], ["Nb", "8j", 0.1107, 0.3153, 0], ["F", "4d", 0.5, 0, 0], ["F", "8j", 0.1316, 0.7094, 0], ["F", "16k", 0.1007, 0.1825, 0.1058], ["F", "16k", 0.2351, 0.4018, 0.1074]], "relaxed_in": "r²SCAN", "starting_structure": "a calculated one from the Alexandria database"}, "ground_state": {"method": "r²SCAN", "program": "our DFT code", "energy_above_hull_meV_per_atom": 40, "magnetic_order": "none"}, "notes_on_the_results": {"notes": ["There are imaginary modes at 5 of the 5 wavevectors that were calculated. The lowest calculated mode is 30i cm⁻¹ at Γ. It has 100% of its kinetic energy on F. F moves furthest. So the crystal would distort at 0 K, unless zero-point motion prevents it. Heat can make such a structure stable, which harmonic phonons can't show.", "The sums over the modes don't count as values, since they need every mode to be real. With every imaginary mode, which is 2.2% of all, taken as a real one of the same size, the sums over the zone give a mean frequency of 280 cm⁻¹, a zero-point energy of 52.1 meV per atom, and at 298 K an entropy of 30.6 and a heat capacity of 20.5 J/(K·mol of atoms). The lowest gap in the spectrum runs from 343 to 382 cm⁻¹."]}, "run_times": {"this_property": ["Our DFT code, r²SCAN single point, 107 runs: from 9 s (28 atoms, 4×4×4 k-mesh) to 3.1 min (56 atoms, 32 k-points) on 16 vCPUs, summing to 1.8 h.", "Our DFT code, r²SCAN DFPT permittivity and Born charges with their ground state (28 atoms, 45 k-points, further k-points of its own for the field's response): 57 s on 16 vCPUs (Intel Xeon).", "phonopy, phonon spectrum and thermal properties from given force constants (28 atoms): 8 s on 4 vCPUs (AMD EPYC).", "phonopy, phonon density of states from given force constants (28 atoms): 4 s on 4 vCPUs (AMD EPYC).", "phonopy, phonon dispersion from given force constants (28 atoms): 2 s on 4 vCPUs (AMD EPYC).", "Together these used 30 vCPU-hours."]}}